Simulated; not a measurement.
{"formula": "CmCl3", "space_group": "P6_3/m", "property": "Bader charges", "method": {"name": "r²SCAN, with Bader's analysis of the density", "program": "our DFT code", "known_error": "In our tests on over 100 crystals, our DFT code's and VASP's mean charges of an element differed by 0.01 e in the median, and by about 0.3 e at most, in perchlorates, where our DFT code's match a calculation with all the electrons."}, "notes": ["A Bader charge is not an oxidation state: in a salt it's usually smaller, and in an alloy it also counts how the atoms share the space.", "Our own script averages the atoms' charges, and gives any maximum of the density on a bond between two like atoms of a non-metal or metalloid to those atoms.", "The values leave out spin–orbit coupling.", "The remaining notes are on the crystal's structure and ground state.", "Nearly all the compounds of Cm from which the hull is built are copies of like elements' compounds, so a missing competing phase is likelier than usual.", "The gap of a halide in r²SCAN is typically 25 to 35% too narrow, by our tests.", "With spin–orbit coupling a gap in r²SCAN is usually too narrow, so it needn't be nearer the real one than the gap without.", "r²SCAN can choose the wrong magnetic order, or give one to a crystal that really has none."], "structure": {"cell": {"a": 7.446, "c": 4.196}, "sites": [["Cm", "2c", "1/3", "2/3", 0.25], ["Cl", "6h", 0.3902, 0.0869, 0.25]], "relaxed_in": "r²SCAN", "starting_structure": "a measured one from the Crystallography Open Database"}, "values": {"mean_charges_e": {"Cm": 2.09, "Cl": -0.7}, "mean_basin_volumes_Å3": {"Cm": 18.2, "Cl": 26.3}}, "ground_state": {"method": "r²SCAN", "program": "our DFT code", "energy_above_hull_meV_per_atom": 0, "magnetic_order": "antiferromagnetic"}, "notes_on_the_results": {"notes": ["The basins leave out 4% of the cell, where the density is under 0.001 electrons per bohr³."]}, "run_times": {"this_property": ["Our DFT code, r²SCAN single point with Bader charges (16 atoms, 5×5×5 k-mesh, spin-polarised): 15 s on 16 vCPUs (AMD EPYC)."]}}